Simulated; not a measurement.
{"formula": "SrSnTeO6", "space_group": "P312", "property": "point defect", "of": {"defect": "Tb on Sr's site"}, "method": {"name": "r²SCAN supercell at one k-point, searched from several starting structures in PBEsol, corrected for its size, and set against HSE06's band edges, with the 4f electrons of Tb held in the core, as many as Tb³⁺ has", "program": "VASP 6.6.1, with our DFT code for the band edges and the permittivity, and pydefect 0.10.1 for the correction", "known_error": "This sort of defect wasn't checked systematically, but donors' levels deeper than 0.1 eV were 0.4 eV from measured ones on average, and anion vacancies' 0.6 eV; any level at which the 4f shell of Tb gains or loses an electron is missing, and so is any charge that needs one; formation energies were 0.5 eV off for Schottky and Frenkel pairs, nearly all in halides, and a like calculation of neutral oxygen vacancies was 0.8 eV off."}, "notes": ["Charges from +1 to −1 were calculated, in a supercell of 72 atoms whose images lie 10.6 Å apart. There, at one mean-value k-point, away from Γ, VASP relaxed ten defect structures with PBEsol, and then, with r²SCAN, the best at each charge that the defect held. A relaxation stops, often at its first step in the second functional, once it is predicted to gain under 4 meV more in the first or 8 meV in the second, and that gain is counted. One that runs out of steps may have up to 50 meV left. The size correction (after Kumagai and Oba) uses a static permittivity of 7.1 to 9.5 by axis.", "The competing phases have Tb only as trivalent, so a real phase with another valence could raise the defect's least cost.", "The remaining notes are on the crystal's structure and ground state.", "The gap in r²SCAN is typically 20 to 30% too narrow, by our tests."], "caution": "Some of these results are doubtful; see the notes after them.", "structure": {"cell": {"a": 5.319, "c": 5.368}, "sites": [["Sr", "1a", 0, 0, 0], ["Sn", "1d", "1/3", "2/3", 0.5], ["Te", "1f", "2/3", "1/3", 0.5], ["O", "6l", 0.3847, 0.0186, 0.705]], "relaxed_in": "r²SCAN", "starting_structure": "a calculated one, made by putting other elements into a structure from the Materials Project or the Crystallography Open Database and relaxing it with the learned potential PET-OMat"}, "values": {"host_band_gap_eV": 4.59, "stable_charges": [1, 0], "further_charges_may_be_stable": true, "transition_levels": [{"charges": "+1/0", "above_valence_band_eV": null, "below_conduction_band_eV": null}], "formation_energy_with_fermi_level_at_valence_band_top_eV": {"+1": -2.07, "0": null, "-1": 6.44}, "formation_energy_with_fermi_level_in_mid_gap_eV": 0.22, "growth_for_these_energies": {"favours_the_defect": "most", "chemical_potentials_from_elements_at_0_K_eV": {"Tb": -8.74, "Sr": -6.5}, "in_equilibrium_with": ["O₂ gas at 1000 K and 1 bar", "solid SnO₂ from the Materials Project", "solid Tb₂TeO₆ (structure by analogy)", "solid Tb₂Te₄O₁₁ from the Materials Project"]}, "unpaired_electrons_outside_4f_shells": {"+1": 0, "0": 1}}, "ground_state": {"method": "r²SCAN", "program": "our DFT code", "energy_above_hull_meV_per_atom": 0, "magnetic_order": "none"}, "notes_on_the_results": {"notes": ["Aligned by the mean electrostatic potential, HSE06's valence-band top lies 0.84 eV below r²SCAN's, and its conduction-band bottom 0.29 eV above r²SCAN's, whose gap is 3.46 eV with the supercell's settings. These values leave out spin–orbit coupling, which hardly changes the ground state's gap. Unless it is said below, a deep level stays put while those edges move, so its depth changes by that edge's shift.", "It isn't known whether the defect can turn negative.", "At a charge of +1, it has 6 O at 2.42 Å, where Sr had 6 O at 2.55 Å. At a charge of 0 the defect has the localised electron. 27% of its orbital is on one Te, with 59% in all on five O nearby. The Te's 6 bonds to O, of 1.92 to 1.99 Å, lengthen by between 0.03 and 0.28 Å.", "At a charge of −1 it or the atoms near it can rearrange, but the best such structure that was found misses being stable by 0.13 eV where it comes nearest: it has 6 O at 2.05 to 2.57 Å, where Sr had 6 O at 2.55 Å.", "The following capture's numbers are only for information, and aren't settled, since the energy of one of its two charges isn't. At a charge of 0 the defect can capture a hole from the valence-band top, which frees 3.79 eV. The atoms then move, by 2.3 amu^½ Å in mass-weighted distance, and give 1.56 eV to phonons, so the emission peaks at 2.24 eV. Of that relaxation, 0.32 eV is the correction for the cell's size, mostly for the ions' polarisation beyond it. The motion and its forces are only those within the cell. By the forces that set off that motion, the phonons' mean energy is 63 meV, and so the Huang–Rhys factor is 25. That makes the band 0.74 eV wide at half its height in the cold, and 0.80 eV at 300 K. The two states' parabolas cross 0.80 eV up, which is the classical barrier to capture without light. Any error in HSE06's gap passes into these energies.", "The 4f electrons of Tb are held in the core, so any band edge, level or trapping that they would bring is left out. At a charge of −1 the extra electrons spread widely from each of the search's usual starting structures that settled in PBEsol, whose conduction band lies too low. So three distorted starting structures were relaxed again at a k-point where that band lies 0.65 eV higher. The lowest structure that kept those electrons localised was relaxed in r²SCAN at the usual k-point, and kept them there too.", "At a charge of 0 the electron is loosely trapped. In our tests such ones came out up to 1.1 eV deeper than in HSE06, so that charge's energy and levels aren't settled.", "These numbers aren't settled, and are only for information. With the Fermi level at the valence-band top, the formation energy came out at 1.72 eV at a charge of 0. A localised carrier's energy is from an orbital of the distorted cell without it, and moves with its band edge from r²SCAN to HSE06. Counted from the valence-band top, the runs put the level (+1/0) at 3.79 eV.", "O₂ is taken as no richer than at 1000 K and 1 bar, and all else is at 0 K. With the Fermi level less than 2.07 eV above the valence-band top its energy is below zero, so it would form until it had pushed the Fermi level back.", "Only the nearest neighbours are listed, so longer bonds may be left out. HSE06 often makes so wide a gap too narrow, by a few tenths of an eV or, in the widest, by over 2 eV, so levels may lie further from one edge or both than is given, and one just inside the true gap may be missed. The edges' error also passes into the formation energies of charged states, and of those with a shallow or localised carrier."]}, "run_times": {"this_property": ["Our DFT code, r²SCAN single point (9 atoms, 81 k-points): 8 s on 4 vCPUs (AMD EPYC).", "Our DFT code, HSE06 single point with band energies (9 atoms, 4×4×4 k-mesh, bands at 1 k-point): 14 s on 16 vCPUs (Intel Xeon).", "Our DFT code, r²SCAN single point with band energies (9 atoms, 6×6×6 k-mesh, bands at 4 k-points): 16 s on 4 vCPUs (Intel Xeon Platinum 8259CL).", "Our DFT code, r²SCAN DFPT Γ-point phonons, permittivity and Born charges with their ground state (9 atoms, 81 k-points, further k-points of its own for the field's response): 53 s on 4 vCPUs (Intel Xeon 6975P-C).", "pydefect, finite-size charge corrections, 13 runs: 2 to 3 s each on 4 vCPUs (AMD EPYC), summing to 35 s.", "Its runs, timed or not, include those on the perfect crystal, and any on an element, but not those behind its hull of competing phases."]}}